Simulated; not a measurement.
{"formula": "C14H40N6O16", "space_group": "P-1", "property": "orbital make-up of the electronic states", "method": {"name": "r²SCAN+rVV10, with Löwdin's projections of the states", "program": "our DFT code", "known_error": "In our tests on 61 crystals, our DFT code and VASP agreed within 0.05 eV on a centre and 1 point on a share nine times in ten, but another choice of orbitals often changes a share by 10 to 60% of itself, and typically moves a centre by 0.1 eV, or by 0.3 for an early metal's d and 0.7 for a metal's p."}, "notes": ["Our DFT code projects the states on free atoms' orbitals, made orthogonal by Löwdin's method, and our own script averages over energy, so counts and shares are approximate.", "A shell's centre is the mean energy of the middle 80% of its filled states, over all its element's atoms, and its marks are the means around their 10% and 90% points. Its count includes its share of the bonds, so a formally empty shell has one too.", "What a shell has below the lowest energy that is counted, as in the 2s bands of N, O and F, is left out, so its count can be short.", "Energies are from the valence-band top, and states are counted down to −12 eV. A shell may have gaps between its marks, so its centre is a mean and needn't be a level. Weight in a distant band can pull a mark far out, and the centre too.", "The shares of the highest filled and the lowest empty state are means over any states that are degenerate with them. Those within 0.3 eV can differ, since a flatter band nearby can outweigh that state.", "The rest of the states lies in shells that aren't named, such as most elements' outer s, or in no orbital, as between the atoms.", "The remaining notes are on the crystal's structure and ground state.", "In a crystal of molecules, the gap in r²SCAN+rVV10 was typically 35 to 45% narrower than by G₀W₀ in our tests."], "values": {"filled_shells": {"C 2p": {"electrons_per_atom": 2.5, "centre_eV": -5.53, "lower_mark_eV": -9.6, "upper_mark_eV": -3.1}, "H 1s": {"electrons_per_atom": 0.5, "centre_eV": -6.25, "lower_mark_eV": -9.9, "upper_mark_eV": -3.3}, "O 2p": {"electrons_per_atom": 4.8, "centre_eV": -3.13, "lower_mark_eV": -7.0, "upper_mark_eV": -0.5}, "N 2p": {"electrons_per_atom": 3.9, "centre_eV": -7.11, "lower_mark_eV": -9.8, "upper_mark_eV": -3.5}}, "shares_within_0.3_eV_of_the_valence_band_top_percent": {"O 2p": 85, "C 2p": 6, "N 2p": 3, "H 1s": 1, "the rest": 5}, "shares_within_0.3_eV_of_the_conduction_band_bottom_percent": {"C 2p": 47, "O 2p": 46, "H 1s": 2, "N 2p": 1, "the rest": 4}, "shares_of_the_highest_filled_state_percent": {"O 2p": 78, "C 2p": 8, "N 2p": 4, "H 1s": 2, "the rest": 8}, "shares_of_the_lowest_empty_state_percent": {"C 2p": 47, "O 2p": 46, "H 1s": 3, "N 2p": 1, "the rest": 4}}, "structure": {"cell": {"a": 8.476, "b": 9.018, "c": 9.241, "alpha": 65.24, "beta": 71.39, "gamma": 84.38}, "sites": [["C", "2i", 0.0531, 0.4287, 0.4853], ["C", "2i", 0.1792, 0.2155, 0.1085], ["C", "2i", 0.2239, 0.0186, 0.3702], ["C", "2i", 0.2432, 0.2695, 0.9207], ["C", "2i", 0.2571, 0.8079, 0.0537], ["C", "2i", 0.2984, 0.7212, 0.9321], ["C", "2i", 0.34, 0.8972, 0.4489], ["H", "2i", 0.0143, 0.3694, 0.9061], ["H", "2i", 0.0547, 0.1576, 0.1611], ["H", "2i", 0.0814, 0.0643, 0.7938], ["H", "2i", 0.104, 0.9587, 0.4017], ["H", "2i", 0.1994, 0.1759, 0.6303], ["H", "2i", 0.1606, 0.4218, 0.7188], ["H", "2i", 0.1658, 0.5074, 0.8507], ["H", "2i", 0.1741, 0.3181, 0.1435], ["H", "2i", 0.2017, 0.1152, 0.4152], ["H", "2i", 0.2121, 0.6921, 0.4861], ["H", "2i", 0.2354, 0.1684, 0.8874], ["H", "2i", 0.3014, 0.8695, 0.5823], ["H", "2i", 0.3208, 0.0063, 0.1374], ["H", "2i", 0.3723, 0.7577, 0.3081], ["H", "2i", 0.3715, 0.3169, 0.8705], ["H", "2i", 0.4069, 0.1582, 0.1534], ["H", "2i", 0.4075, 0.6585, 0.4998], ["H", "2i", 0.3837, 0.4266, 0.4031], ["H", "2i", 0.4689, 0.9457, 0.393], ["H", "2i", 0.4755, 0.6191, 0.7266], ["O", "2i", 0.0016, 0.3495, 0.4256], ["O", "2i", 0.1079, 0.8296, 0.116], ["O", "2i", 0.1803, 0.646, 0.9342], ["O", "2i", 0.1856, 0.062, 0.711], ["O", "2i", 0.1853, 0.4044, 0.5267], ["O", "2i", 0.3809, 0.8492, 0.0795], ["O", "2i", 0.4467, 0.7315, 0.8404], ["O", "2i", 0.4959, 0.5594, 0.6537], ["N", "2i", 0.14, 0.4016, 0.8422], ["N", "2i", 0.2935, 0.0965, 0.1852], ["N", "2i", 0.3342, 0.7411, 0.4318]], "relaxed_in": "r²SCAN+rVV10", "starting_structure": "a measured one from the Crystallography Open Database"}, "ground_state": {"method": "r²SCAN+rVV10", "program": "our DFT code", "energy_above_hull_meV_per_atom": 101, "magnetic_order": "none"}, "notes_on_the_results": {"notes": ["The remaining notes are on the crystal's structure and ground state.", "Its volume ends 5% smaller than in the measured structure from which it began. The calculation leaves out thermal and zero-point expansion."]}, "run_times": {"this_property": ["Our DFT code, r²SCAN+rVV10 single point with density of states (76 atoms, 36 k-points, 7×7×7 k-mesh for the density of states): 3.4 min on 16 vCPUs (Intel Xeon)."]}}